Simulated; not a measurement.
{"formula": "CsLu2Cu3Se5", "space_group": "Cmcm", "property": "phonon spectrum", "method": {"name": "harmonic phonons by finite displacements in r²SCAN", "program": "Our DFT code for the forces and phonopy 4.13 for the interpolation, with our own scripts for the force constants and sums", "known_error": "In our tests of r²SCAN, 11 of 136 crystals with a measured structure had an imaginary mode, and in 7 crystals whose lowest mode was at 20i to 73i cm⁻¹, VASP's lay within 9 cm⁻¹ of it."}, "notes": ["The force constants are from frozen waves at 6 distinct wavevectors, on a superlattice that is at least 8 Å across.", "The LO–TO splitting is from Born charges and ε∞ found by perturbation theory in our DFT code with r²SCAN.", "The optical frequencies at Γ are without the shift of the longitudinal modes.", "The zone's boundary is listed only where a wave doubles the cell.", "The dispersion's lines are in the reciprocal axes of the conventional cell, and run from Γ up to the wave that doubles the primitive cell. A point with * is interpolated, which is least sure for the lowest branches, and can make a real mode imaginary. At ζ = 0 the longitudinal modes have their shift for that direction. On a superlattice under 10 Å across, a low mode with * can be off by half or more, as one was in our test of HfVGe.", "A negative frequency is an imaginary one.", "Wavevectors q are in the reciprocal axes of the conventional cell. After ≡ comes the shortest equivalent one.", "The remaining notes are on the crystal's structure and ground state.", "r²SCAN puts Cu's and Ag's filled d levels too high, so such a compound's gap is typically 0.6 to 1.1 eV too narrow, and can close."], "caution": "Some of these results are doubtful; see the notes after them.", "values": {"has_imaginary_modes": true, "most_imaginary_frequency_cm-1": -32, "most_imaginary_at": "q = (1, 0, 0) ≡ (0, 1, 0)", "highest_frequency_cm-1": 233, "optical_frequencies_at_gamma_cm-1": [-31, -13, 30, 34, 38, 44, 52, 53, 54, 56, 56, 63, 65, 68, 69, 73, 74, 74, 74, 75, 76, 79, 79, 82, 85, 93, 94, 94, 100, 100, 103, 113, 115, 134, 134, 136, 136, 144, 144, 148, 150, 153, 155, 158, 158, 161, 161, 161, 167, 167, 170, 172, 175, 178, 179, 179, 180, 184, 191, 192, 203, 231, 231], "highest_longitudinal_frequency_at_gamma_cm-1": 233, "frequencies_at_zone_boundary_cm-1": {"q = (1, 0, 0) ≡ (0, 1, 0)": [-32, -19, 34, 41, 42, 42, 48, 50, 51, 52, 54, 55, 55, 63, 64, 65, 65, 72, 72, 73, 73, 74, 76, 80, 80, 82, 88, 89, 90, 92, 94, 95, 99, 100, 105, 111, 136, 136, 138, 138, 144, 145, 147, 150, 152, 155, 155, 158, 160, 162, 162, 164, 168, 171, 172, 179, 179, 180, 183, 189, 191, 193, 198, 199, 231, 231], "q = (1, 0, 1/2) ≡ (0, 1, 1/2)": [-26, -26, 37, 37, 44, 44, 47, 47, 50, 50, 55, 55, 59, 59, 64, 64, 73, 73, 73, 73, 74, 74, 76, 76, 82, 82, 84, 84, 91, 91, 94, 94, 101, 101, 108, 108, 136, 136, 138, 138, 143, 143, 150, 150, 153, 153, 155, 155, 162, 162, 163, 163, 169, 169, 177, 177, 180, 180, 183, 183, 195, 195, 197, 197, 231, 231], "q = (1/2, 1/2, 0)": [-21, 7, 49, 55, 56, 57, 58, 58, 63, 64, 65, 67, 67, 69, 70, 71, 72, 74, 75, 79, 80, 83, 86, 87, 89, 89, 91, 92, 99, 100, 102, 104, 111, 111, 113, 113, 143, 144, 148, 149, 151, 153, 153, 153, 158, 159, 161, 161, 163, 167, 168, 168, 168, 172, 175, 175, 176, 178, 188, 189, 192, 193, 204, 204, 213, 213], "q = (0, 0, 1/2)": [-18, -18, 18, 18, 21, 21, 35, 35, 46, 46, 52, 52, 55, 55, 65, 65, 66, 66, 74, 74, 75, 75, 75, 75, 80, 80, 87, 87, 93, 93, 98, 98, 101, 101, 114, 114, 134, 134, 136, 136, 147, 147, 151, 151, 155, 155, 158, 158, 161, 161, 167, 167, 170, 170, 176, 176, 178, 178, 183, 183, 188, 188, 205, 205, 231, 231], "q = (1/2, 1/2, 1/2)": [-14, -14, 51, 51, 59, 59, 61, 61, 64, 64, 65, 65, 67, 67, 72, 72, 73, 73, 75, 75, 80, 80, 87, 87, 89, 89, 92, 92, 100, 100, 103, 103, 111, 111, 113, 113, 144, 144, 148, 148, 152, 152, 153, 153, 158, 158, 162, 162, 165, 165, 167, 167, 170, 170, 176, 176, 177, 177, 188, 188, 192, 192, 204, 204, 213, 213]}, "dispersion_cm-1": {"(ζ, 0, 0)": {"ζ = 0": [-31, -13, 0, 0, 0, 30, 34, 38, 44, 52, 53, 54, 56, 56, 63, 67, 68, 69, 73, 74, 74, 74, 75, 77, 79, 79, 82, 85, 93, 94, 94, 100, 100, 103, 113, 115, 134, 136, 136, 144, 145, 148, 150, 151, 153, 155, 158, 161, 161, 161, 167, 167, 170, 172, 175, 178, 179, 179, 180, 184, 185, 191, 192, 203, 231, 233], "ζ = 1/2*": [-22, 6, 52, 56, 57, 57, 58, 58, 60, 62, 64, 64, 67, 69, 71, 71, 73, 75, 77, 79, 79, 81, 85, 88, 89, 89, 92, 92, 99, 100, 102, 105, 110, 111, 113, 113, 143, 144, 148, 150, 151, 153, 154, 154, 157, 159, 162, 162, 162, 167, 168, 168, 169, 170, 175, 176, 176, 178, 188, 189, 191, 193, 203, 204, 213, 213], "ζ = 11/12*": [-32, -19, 39, 42, 44, 46, 48, 51, 51, 52, 55, 59, 59, 61, 64, 66, 69, 73, 73, 73, 74, 76, 77, 81, 81, 83, 87, 90, 90, 93, 94, 96, 99, 100, 104, 110, 137, 139, 139, 140, 145, 145, 147, 149, 152, 155, 156, 159, 162, 162, 164, 166, 168, 171, 171, 178, 179, 180, 181, 187, 189, 192, 196, 198, 231, 231], "ζ = 1": [-32, -19, 34, 41, 42, 42, 48, 50, 51, 52, 54, 55, 55, 63, 64, 65, 65, 72, 72, 73, 73, 74, 76, 80, 80, 82, 88, 89, 90, 92, 94, 95, 99, 100, 105, 111, 136, 136, 138, 138, 144, 145, 147, 150, 152, 155, 155, 158, 160, 162, 162, 164, 168, 171, 172, 179, 179, 180, 183, 189, 191, 193, 198, 199, 231, 231]}, "(0, ζ, 0)": {"ζ = 0": [-31, -13, 0, 0, 0, 30, 34, 38, 44, 52, 53, 54, 56, 56, 63, 65, 68, 69, 73, 74, 74, 74, 75, 76, 79, 79, 82, 85, 93, 94, 96, 100, 100, 108, 113, 115, 134, 134, 136, 136, 144, 145, 148, 150, 153, 158, 158, 161, 161, 161, 167, 167, 170, 172, 173, 175, 178, 179, 180, 184, 189, 192, 194, 203, 231, 231], "ζ = 1/2*": [-31, -17, 23, 25, 36, 38, 40, 43, 46, 52, 53, 55, 56, 59, 65, 67, 68, 69, 72, 73, 73, 74, 74, 74, 77, 83, 84, 88, 92, 94, 94, 100, 101, 104, 110, 112, 135, 135, 137, 137, 144, 145, 147, 150, 152, 156, 156, 160, 161, 161, 162, 167, 168, 172, 172, 177, 179, 180, 182, 186, 189, 192, 196, 201, 231, 231], "ζ = 1": [-32, -19, 34, 41, 42, 42, 48, 50, 51, 52, 54, 55, 55, 63, 64, 65, 65, 72, 72, 73, 73, 74, 76, 80, 80, 82, 88, 89, 90, 92, 94, 95, 99, 100, 105, 111, 136, 136, 138, 138, 144, 145, 147, 150, 152, 155, 155, 158, 160, 162, 162, 164, 168, 171, 172, 179, 179, 180, 183, 189, 191, 193, 198, 199, 231, 231]}, "(0, 0, ζ)": {"ζ = 0": [-22, -13, 0, 0, 0, 30, 34, 38, 44, 52, 53, 54, 56, 56, 63, 65, 68, 69, 73, 74, 74, 74, 76, 78, 79, 79, 82, 88, 93, 94, 94, 100, 100, 103, 113, 115, 134, 134, 136, 136, 144, 148, 150, 151, 155, 158, 158, 161, 161, 161, 161, 167, 170, 172, 173, 178, 179, 179, 180, 184, 185, 191, 203, 206, 231, 231], "ζ = 1/4*": [-21, -15, 9, 11, 18, 26, 29, 41, 48, 49, 49, 54, 55, 56, 63, 66, 67, 68, 74, 74, 74, 75, 76, 76, 77, 81, 86, 87, 93, 94, 95, 99, 100, 102, 113, 115, 134, 134, 136, 136, 145, 148, 150, 151, 155, 158, 158, 158, 161, 161, 165, 167, 169, 171, 174, 177, 178, 179, 181, 183, 186, 190, 204, 205, 231, 231], "ζ = 1/2": [-18, -18, 18, 18, 21, 21, 35, 35, 46, 46, 52, 52, 55, 55, 65, 65, 66, 66, 74, 74, 75, 75, 75, 75, 80, 80, 87, 87, 93, 93, 98, 98, 101, 101, 114, 114, 134, 134, 136, 136, 147, 147, 151, 151, 155, 155, 158, 158, 161, 161, 167, 167, 170, 170, 176, 176, 178, 178, 183, 183, 188, 188, 205, 205, 231, 231]}}, "density_of_states": {"bin_width_cm-1": 20, "percent_of_modes": [0, 2, 10, 18, 14, 7, 2, 14, 17, 9, 1, 2], "percent_imaginary": 3.0}, "mean_frequency_cm-1": null, "zero_point_energy_meV_per_atom": null, "vibrational_entropy_J_per_K_mol_atoms": null, "isochoric_heat_capacity_J_per_K_mol_atoms": null}, "structure": {"cell": {"a": 4.068, "b": 14.576, "c": 17.123}, "sites": [["Cs", "4c", 0, 0.0608, 0.25], ["Lu", "8f", 0, 0.1936, 0.5922], ["Cu", "4c", 0, 0.3447, 0.25], ["Cu", "8f", 0, 0.4195, 0.5328], ["Se", "4c", 0, 0.762, 0.25], ["Se", "8f", 0, 0.1694, 0.0686], ["Se", "8f", 0, 0.4357, 0.1124]], "relaxed_in": "r²SCAN", "starting_structure": "a measured one from the Crystallography Open Database"}, "ground_state": {"method": "r²SCAN", "program": "our DFT code", "energy_above_hull_meV_per_atom": 14, "magnetic_order": "none"}, "notes_on_the_results": {"notes": ["There are imaginary modes at 6 of the 6 wavevectors that were calculated. The lowest calculated mode is 32i cm⁻¹ at the zone-boundary point q = (1, 0, 0) ≡ (0, 1, 0). It has 96% of its kinetic energy on Cu, and moves the atoms mostly along c. Cu moves furthest. So the crystal would distort at 0 K, unless zero-point motion prevents it. Heat can make such a structure stable, which harmonic phonons can't show.", "The sums over the modes don't count as values, since they need every mode to be real. With every imaginary mode, which is 3.0% of all, taken as a real one of the same size, the sums over the zone give a mean frequency of 117 cm⁻¹, a zero-point energy of 21.7 meV per atom, and at 298 K an entropy of 42.9 and a heat capacity of 24.2 J/(K·mol of atoms). The lowest gap in the spectrum runs from 115 to 134 cm⁻¹."]}, "run_times": {"this_property": ["Our DFT code, r²SCAN single point, 95 runs: from 24 s (22 atoms, 64 k-points) to 3.5 min (44 atoms, 32 k-points) on 16 vCPUs, summing to 1.7 h.", "Our DFT code, r²SCAN DFPT permittivity and Born charges with their ground state (22 atoms, 40 k-points, 180-point k-mesh for the density and further k-points of its own for the field's response): 13 s on one H100 GPU.", "phonopy, phonon spectrum and thermal properties from given force constants (22 atoms): 4 s on 4 vCPUs (AMD EPYC).", "phonopy, phonon density of states from given force constants (22 atoms): 2 s on 4 vCPUs (AMD EPYC).", "phonopy, phonon dispersion from given force constants (22 atoms): 1 s on 4 vCPUs (AMD EPYC).", "Together these used 28 vCPU-hours and 13 s of an H100."]}}